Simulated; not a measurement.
{"formula": "Hf2Ti2Nb3", "space_group": "R-3m", "property": "orbital make-up of the electronic states", "method": {"name": "r²SCAN, with Löwdin's projections of the states", "program": "our DFT code", "known_error": "In our tests on 61 crystals, our DFT code and VASP agreed within 0.05 eV on a centre and 1 point on a share nine times in ten, but another choice of orbitals often changes a share by 10 to 60% of itself, and typically moves a centre by 0.1 eV, or by 0.3 for an early metal's d and 0.7 for a metal's p."}, "notes": ["Our DFT code projects the states on free atoms' orbitals, made orthogonal by Löwdin's method, and our own script averages over energy, so counts and shares are approximate.", "A shell's centre is the mean energy of the middle 80% of its filled states, over all its element's atoms, and its marks are the means around their 10% and 90% points. Its count includes its share of the bonds, so a formally empty shell has one too.", "Energies are from the Fermi level, and states are counted down to −17 eV. A shell may have gaps between its marks, so its centre is a mean and needn't be a level. Weight in a distant band can pull a mark far out, and the centre too.", "Densities of states are of both spins, and are converged to about 5%, except beside narrow peaks and in dips. Those at the Fermi level are averaged over about 0.1 eV, so beside a steep edge they take in its tail.", "The rest of the states lies in shells that aren't named, such as most elements' outer s, or in no orbital, as between the atoms. Most metals' empty p shells aren't projected on, so their neighbours' counts and shares take in part of that weight.", "These states are calculated without spin–orbit coupling, which would split Hf 5d.", "The remaining notes are on the crystal's structure and ground state.", "r²SCAN can give a metal moments that are too large, or that the real one lacks, and can choose the wrong order."], "structure": {"cell": {"a": 4.704, "c": 20.927}, "sites": [["Hf", "6c", 0, 0, 0.428], ["Ti", "6c", 0, 0, 0.2901], ["Nb", "3a", 0, 0, 0], ["Nb", "6c", 0, 0, 0.1486]], "relaxed_in": "r²SCAN", "starting_structure": "a calculated one from the Alexandria database"}, "values": {"filled_shells": {"Hf 5d": {"electrons_per_atom": 3.0, "centre_eV": -1.66, "lower_mark_eV": -3.1, "upper_mark_eV": -0.4}, "Ti 3d": {"electrons_per_atom": 2.8, "centre_eV": -1.16, "lower_mark_eV": -2.7, "upper_mark_eV": -0.3}, "Nb 4d": {"electrons_per_atom": 4.4, "centre_eV": -1.54, "lower_mark_eV": -3.1, "upper_mark_eV": -0.4}}, "states_at_the_fermi_level_per_eV_per_atom": 1.25, "mean_states_per_eV_per_atom_in_ranges_from_the_fermi_level": {"−1.5 to 0 eV": 1.45, "−0.3 to 0 eV": 1.15, "0 to 0.3 eV": 1.22, "0 to 1.5 eV": 0.95}, "shares_at_the_fermi_level_percent": {"Nb 4d": 40, "Ti 3d": 23, "Hf 5d": 21, "the rest": 15}, "states_at_the_fermi_level_per_eV_per_atom_of_its_element": {"Hf 5d": 0.93, "Ti 3d": 1.02, "Nb 4d": 1.18}}, "ground_state": {"method": "r²SCAN", "program": "our DFT code", "energy_above_hull_meV_per_atom": 83, "magnetic_order": "antiferromagnetic"}, "notes_on_the_results": {"notes": ["Within 1.5 eV of the Fermi level the density of states, per eV and atom and averaged over about 0.1 eV, is highest (1.88) at −0.90 eV. It stays above half of that from −1.48 to +1.03 eV. Within 1.5 eV of the Fermi level it is lowest (0.38) at +1.45 eV."]}, "run_times": {"this_property": ["Our DFT code, r²SCAN single point with density of states (14 atoms, 9×9×9 k-mesh, 16×16×16 k-mesh for the density of states, spin-polarised): 3.4 min on 16 vCPUs (AMD EPYC)."]}}